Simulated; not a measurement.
{"formula": "Ag5SbS4", "space_group": "Cmc2_1", "property": "the band gap in LAK, TASK, mTASK or HLE17, semilocal stand-ins for a hybrid", "method": {"name": "a meta-GGA made for gaps, starting from the crystal as relaxed in r²SCAN", "program": "VASP 6.6.1", "settings": {"functional": "TASK"}, "run_in": "TASK", "in_general": "Each meta-GGA is self-consistent on the ground state's structure and magnetic order, without spin–orbit coupling. Against measured gaps, our mean signed errors for s–p semiconductors and for insulators over 4.5 eV were: TASK +0.1 and −0.5 eV, mTASK +0.4 and +0.5, LAK −0.2 and −2.4, HLE17 −0.3 and −1.7, and r²SCAN −0.6 and −2.5. All were low for oxides with empty d shells, and TASK averaged −0.7 in oxides and fluorides. VASP gives the levels, and our own scripts find the band edges. Any check in GPAW calls Libxc through a wrapper of our own for LAK and HLE17, and makes some of its PAW files afresh."}, "structure": {"cell": {"a": 7.79, "b": 12.387, "c": 8.811}, "sites": [["Ag", "4a", 0, 0.1426, 0], ["Ag", "8b", 0.1927, 0.0592, 0.3485], ["Ag", "8b", 0.1845, 0.3776, 0.161], ["Sb", "4a", 0, 0.3267, 0.5645], ["S", "4a", 0, 0.0254, 0.6522], ["S", "4a", 0, 0.4843, 0.9713], ["S", "8b", 0.2318, 0.2659, 0.3974]], "relaxed_in": "r²SCAN", "starting_structure": "a measured one from the Crystallography Open Database"}, "values": {"band_gap_in_TASK_in_eV": 1.54, "excess_of_the_least_direct_gap_over_the_band_gap_in_TASK_in_eV": 0.01}, "notes_on_the_results": {"notes": ["Band gap in TASK, by VASP, on the structure that r²SCAN gave: 1.54 eV, indirect, from a point near k = (0, 0.22, 0) to Γ. At their nearest, the two edges' k-points lie 0.11 Å⁻¹ apart. The least direct gap is 1.55 eV, at Γ. Here k is in the reciprocal axes of the conventional cell.", "Band gap in r²SCAN itself, by our DFT code in the ground state: 1.01 eV, direct, at Γ."]}, "run_times": {"this_calculation": ["VASP, TASK ground state and band-edge search (20 atoms, 36 k-points): 18 min on 16 vCPUs (AMD EPYC)."]}}